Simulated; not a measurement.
{"formula": "LiAcOBr2", "space_group": "P4/nmm", "property": "refractive index and optical absorption", "method": {"name": "r²SCAN by independent particles, moved to HSE06's gap, without excitons, local fields, phonons or spin–orbit coupling", "program": "dft", "known_error": "In our tests on 54 crystals with direct gaps over 1.2 eV, it missed the refractive index measured below the gap by 3% on average, while Abbe numbers were about a quarter too high, and absorption near the edge was often only half the measured."}, "notes": ["The remaining notes are on the crystal's structure and ground state.", "The gap in r²SCAN is typically 20 to 30% too narrow, by our tests.", "With spin–orbit coupling a gap in r²SCAN is usually too narrow, so it needn't be nearer the real one than the gap without."], "caution": "Some of these results are doubtful; see the notes after them.", "structure": {"origin_choice": 2, "cell": {"a": 4.229, "c": 13.166}, "sites": [["Li", "2c", 0.25, 0.25, 0.4123], ["Ac", "2c", 0.25, 0.25, 0.9025], ["O", "2a", 0.75, 0.25, 0], ["Br", "2c", 0.25, 0.25, 0.2129], ["Br", "2c", 0.25, 0.25, 0.6046]], "relaxed_in": "r²SCAN", "starting_structure": "a calculated one from the Alexandria database"}, "values": {"refractive_index_at_long_wavelengths": 1.89, "electronic_permittivity": 3.59, "refractive_index_at_589_nm": 1.93, "refractive_index_at_589_nm_by_polarisation": {"across c": 1.94, "along c": 1.91}, "birefringence_at_long_wavelengths": 0.022, "birefringence_at_589_nm": 0.023, "abbe_number": 39, "onset_of_direct_absorption_at_1_per_μm_eV": 5.86, "onset_above_band_gap_eV": 0.57, "onset_of_direct_absorption_at_10_per_μm_eV": 6.62, "direct_absorption_at_589_nm_per_μm": 0, "efficiency_of_an_ideal_solar_cell_0.5_μm_thick_by_direct_absorption_percent": 0.0}, "ground_state": {"method": "r²SCAN", "program": "dft", "energy_above_hull_meV_per_atom": 33, "magnetic_order": "none"}, "notes_on_the_results": {"notes": ["Every transition is moved up by 0.65 eV, which makes the least direct gap 5.29 eV, as in HSE06. That is also its band gap.", "The transition across r²SCAN's least direct gap, at Γ, is forbidden or nearly so: its Kane energy 2|p|²/m is under 0.01 eV. The first transition at that point whose mean Kane energy is 1 eV or more lies 0.55 eV higher.", "Direct absorption that is under 1 per μm, but can still matter in a thick piece, begins at the least direct gap of 5.29 eV.", "Some polarisation reaches 1 per μm at 5.85 eV, and at 6.15 eV all of them do, a spread of 0.30 eV. By axis, it is first reached at 5.85 eV across c and 6.15 eV along c.", "Up to 12 eV, the mean ε₂, smoothed by 0.1 eV, has a peak of 7.8 at 8.4 eV.", "Spin–orbit coupling, which is left out, narrows the least direct gap by 0.18 eV, and may move the onsets by as much.", "The onsets share the error of HSE06's gap. In our tests on crystals other than halides to which it gave 4 to 6 eV, HSE06 missed 14 measured band gaps by 0.4 eV on average, nearly always too narrow, and 28 edges of absorption by as much, either way."]}, "run_times": {"this_property": ["HSE06 single point with band energies (10 atoms, 36 k-points, bands at 2 k-points): 10 s on 16 vCPUs (AMD EPYC).", "r²SCAN single point with independent-particle optics, 2 runs (10 atoms, 100 k-points): 8 s (1 k-point for the optics, 50 empty bands) and 82 s (68 empty bands, k·p interpolation between the k-points) on 4 vCPUs (AMD EPYC).", "Together these used 8.7 vCPU-minutes."]}}